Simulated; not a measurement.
{"material": "amorphous Si₆₅B₃₅ oxynitride with 21% N", "nominal_atomic_percent": {"B": 13.2, "N": 13.08, "O": 49.21, "Si": 24.51}, "how_its_cells_were_made": "The learned potential PET-MAD-S 1.6 cooled 6 melts of about 99 atoms (starting temperature 3800 to 4400 K) at 100 to 120 K/ps, with its pressure corrected to DFT's, to 45% of their starting temperature, and then to 300 K in a few ps. VASP, in r²SCAN+rVV10 without spin, then relaxed each glass's atoms and volume at 0 K. Springs kept the hot anions from pairing. So fast a quench leaves more disorder than a real glass has, and the composition may really crystallise or unmix.", "cell": "Number 4 of 6. One cell's values scatter about the glass's.", "atoms_in_the_cell": {"B": 13, "N": 13, "O": 48, "Si": 24}, "structure": {"method": "A learned potential's quench, last relaxed in r²SCAN+rVV10 by our DFT code.", "cubic_cell_side_angstrom": 10.781, "positions_angstrom": {"B": [[6.7, 10.1, 9.52], [9.9, 6.19, 2.24], [10.77, 4.72, 0.46], [4.39, 3.6, 3.28], [7.15, 9.38, 7.1], [2.73, 0.22, 5.1], [8.49, 4.27, 3.28], [6.32, 4.25, 10.2], [4.44, 0.55, 9.68], [5.9, 8.04, 8.85], [7.8, 3.48, 9.42], [5.53, 8.06, 0.69], [9.5, 10.57, 1.71]], "N": [[10.14, 9.85, 0.63], [6.24, 9.12, 1.36], [1.68, 2.3, 1.8], [2.53, 1.22, 6.14], [1.22, 7.64, 5.13], [0.81, 1.24, 10.53], [7.29, 7.77, 3.57], [6.39, 9.31, 8.32], [5.71, 0.13, 10.22], [2.47, 0.52, 3.73], [6.78, 4.35, 8.81], [9.27, 6.71, 5.4], [7.92, 10.57, 6.61]], "O": [[5.34, 4.86, 0.07], [4.09, 0.57, 8.36], [3.13, 5.35, 8.89], [0.11, 2.38, 7.2], [1.94, 9.97, 1.26], [2.92, 3.28, 10.36], [3.1, 9.78, 5.57], [5.33, 2.65, 3.47], [2.14, 5.19, 6.56], [10.6, 0.45, 5.61], [8.88, 5.38, 2.6], [1.22, 7.38, 7.84], [1.21, 9.46, 9.47], [7.23, 5.38, 6.29], [3.06, 8.68, 3.27], [10.39, 7.26, 2.98], [7.25, 3.33, 10.69], [10.23, 3.54, 0.9], [10.61, 5.91, 1.1], [4.83, 5.06, 6.9], [6.67, 1.07, 1.87], [4.34, 10.74, 1.99], [7.94, 9.87, 10.05], [7.22, 8.27, 6.32], [5.06, 7.05, 1.48], [8.13, 2.4, 6.69], [6.08, 6.87, 8.23], [2.96, 5.62, 0.74], [9.48, 9.02, 4.9], [9.61, 4.57, 7.04], [8.54, 9.98, 2.45], [8.83, 4.12, 4.6], [5.32, 8.01, 10.11], [5.51, 1.48, 6.45], [7.75, 3.31, 2.68], [3.43, 7.35, 5.96], [4.65, 4.77, 2.64], [0.82, 4.77, 10.15], [3.15, 3.35, 3.79], [7.27, 1.33, 4.47], [0.85, 2.52, 4.51], [10.3, 9.38, 7.38], [3.52, 3.04, 7.62], [9.87, 1.11, 1.98], [8.41, 7.81, 0.95], [9.84, 7.96, 9.45], [3.5, 0.9, 10.61], [8.99, 2.96, 9.03]], "Si": [[3.4, 4.63, 7.46], [2.43, 4.81, 10.23], [1.94, 6.81, 6.49], [6.8, 2.08, 3.11], [8.01, 7.86, 4.99], [7.12, 1.27, 6.08], [0.88, 10.31, 0.04], [8.75, 5.18, 5.81], [5.75, 10.72, 1.18], [0.85, 1.7, 5.93], [9.43, 3.02, 7.47], [2.34, 1.93, 0.21], [6.25, 5.42, 7.57], [2.94, 10.15, 2.51], [0.09, 2.06, 1.12], [2.06, 2.2, 3.45], [2.78, 8.37, 4.84], [9.56, 10.15, 6.17], [3.95, 1.57, 7.1], [4.5, 5.58, 1.26], [9.06, 8.8, 10.61], [0.28, 8.52, 8.52], [7.62, 8.61, 2.22], [10.44, 7.58, 4.56]]}}, "density": {"method": "The volume that VASP's r²SCAN+rVV10 gave after the learned potential's quench.", "known_error": "It was 4% from the measured density (root mean square) in 45 oxide glasses and dense films.", "g_per_cm3": 2.34}, "thermal_conductivity": {"method": "Calculated by the harmonic theory of Allen and Feldman, in r²SCAN+rVV10 without spin, by our plane-wave PAW DFT code. That relaxed the cell's atoms again at its volume, to 0.003 eV/Å, and found its force constants by perturbation theory, at 500 eV and Γ. They were interpolated to 4×4×4 wavevectors, with the long-ranged forces of the Born charges. A mode's diffusivity sums its couplings to the others by the heat flux, and we gave that sum's delta function a Gaussian's standard deviation of 1.8 meV, which is four spacings of the lower half of the modes. The modes have Bose–Einstein statistics, and the structure is frozen at every temperature. Anharmonicity, the long free paths of sound waves, any electrons' heat and a film's interfaces are left out.", "known_error": "It usually reads low, and it failed its check on films. For about 55 bulk oxide glasses at room temperature, it gave a median 0.8 of the measured value, and 0.65 to 1.1 for eight in ten. About a quarter of those were measured as diffusivities, which we multiplied by our own heat capacities. For 19 oxide and nitride films the median was 0.8 too, but that range was 0.5 to 1.6, and it predicted the changes between one laboratory's films no better than assuming none. In–Zn and In–Ga–Zn oxides read 0.45 to 0.75, and no oxide of Hf or Zr could be checked. Other temperatures are nearly unchecked, and the cold values can be much lower still, as Si₃N₄'s was at 100 K.", "at_300_k_w_per_m_k": 0.825, "along_x_y_and_z_at_300_k_w_per_m_k": [0.858, 0.741, 0.875], "by_temperature_w_per_m_k": {"100 K": 0.371, "150 K": 0.536, "200 K": 0.659, "250 K": 0.752, "300 K": 0.825, "400 K": 0.929, "500 K": 0.997, "600 K": 1.04}}, "dielectric_response": {"method": "Perturbation theory in r²SCAN+rVV10 by our DFT code, on a shifted 2×2×2 mesh, with the ions' part from the harmonic modes at Γ. One soft mode can dominate that part in a cell.", "known_error": "These weren't themselves checked against measurements. In 356 oxide cells both constants were a median 2% above those of a method in VASP, whose static constant erred by about 25% against measured oxides. That one was 1.6 to 1.8 times too high for five of nine films with much La or Zr, and only 0.4 to 0.6 of the four highest measured constants, those of Nb₂O₅, SrTa₂O₆, LaLuO₃ and a bismuth borate.", "electronic_dielectric_constant": 2.5, "static_dielectric_constant": 4.42, "mean_born_charges_e": {"B": 2.16, "N": -1.94, "O": -1.68, "Si": 3.23}}, "run_times": ["r²SCAN+rVV10 relaxation, perturbation theory with a field and Allen–Feldman sums in our DFT code (98 atoms): 388 s on 16 vCPUs (AMD EPYC)."]}